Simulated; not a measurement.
{"formula": "Mn2VAl", "space_group": "Fm-3m", "property": "relaxed structure and ground state", "method": {"name": "rev-vdW-DF2", "program": "VASP 6.6.1", "in_general": "The crystal is relaxed with density functional theory in VASP, a plane-wave PAW code, using rev-vdW-DF2, a nonlocal van der Waals functional, with spin. DFT starts from a learned potential's guess (PET-MAD or PET-OMat) where that lies near the starting structure, and from the starting structure too where the guess goes far. A few collinear magnetic orders are tried wherever a moment survives, and the relaxation keeps the starting symmetry unless such an order lowers it. All this is at 0 K, for perfectly ordered crystals, without zero-point energy, spin–orbit coupling or a Hubbard U. VASP gives the energies, forces and stresses, and our own optimiser moves the atoms and the cell, with the stress corrected for the finite cutoff.", "caveats": ["This functional's exchange is a GGA's, which makes a magnetic insulator's gap far too narrow, or closes it. In our test rev-vdW-DF2 gave NiCl₂ 1.0 eV, where HSE06 gave 4.2."]}, "notes": ["This functional's exchange is a GGA's, which makes a magnetic insulator's gap far too narrow, or closes it. In our test rev-vdW-DF2 gave NiCl₂ 1.0 eV, where HSE06 gave 4.2."], "structure": {"cell": {"a": 5.774}, "sites": [["Mn", "8c", 0.25, 0.25, 0.25], ["V", "4a", 0, 0, 0], ["Al", "4b", 0.5, 0.5, 0.5]], "relaxed_in": "rev-vdW-DF2", "starting_structure": "a calculated one from the Materials Project", "before_relaxation": {"space_group": "Fm-3m", "cell": {"a": 6.061}, "sites": [["Mn", "8c", 0.25, 0.25, 0.25], ["V", "4a", 0, 0, 0], ["Al", "4b", 0.5, 0.5, 0.5]]}}, "values": {"volume_Å3_per_atom": 12.03, "density_g_per_cm3": 6.48, "formation_energy_eV_per_atom": -0.326, "band_gap_eV": 0.0, "magnetic_order": "ferrimagnetic", "net_spin_moment_μB_per_formula_unit": 1.99, "largest_atomic_spin_moment_μB": 1.32}, "notes_on_the_results": {"notes": ["Relaxed Mn₂VAl: space group Fm-3m, 4 atoms in the primitive cell, 12.03 Å³ per atom, 6.48 g/cm³", "Neighbours: Mn has 4 Al at 2.50 Å, 4 V at 2.50 Å and 6 Mn at 2.89 Å. V has 8 Mn at 2.50 Å and 6 Al at 2.89 Å. Al has 8 Mn at 2.50 Å and 6 V at 2.89 Å.", "Formation energy: −0.326 eV per atom, from antiferromagnetic γ-Mn (space group I4/mmm, not its usual form), bcc V (space group Im-3m) and fcc Al (space group Fm-3m).", "Magnetism: ferrimagnetic, with a net moment of 1.99 μB per formula unit (μ₀M = 0.481 T). Spins are opposed in all of the Mn–V pairs at 2.50 Å and in none of the Mn–Mn pairs at 2.89 Å. The moments within atomic spheres, whose radii are about 0.4 of each atom's shortest bond and so grow with it, are Mn 1.32, V −0.66 μB.", "This is the lowest state found from 14 collinear starts. On the structure relaxed from parallel spins, rougher runs with fewer k-points give the states these energies in meV per Mn or V atom, by the share of pairs that are opposed: this order (all of Mn–V at 2.50 Å and none of Mn–Mn at 2.89 Å), 0; 3/4 of Mn–V at 2.50 Å and half of Mn–Mn at 2.89 Å (1.0 μB on Mn and 0.2 μB on V), +44; 2/3 of Mn–Mn at 2.89 Å (0.9 μB on Mn and no moment on V), +53. Some spins of a parallel start turned over by themselves, so there is no relaxed parallel state to compare with. The list leaves out further states, from +61 up.", "Band gap (rev-vdW-DF2): none, so it is a metal. The density of states at the Fermi level, averaged over about 0.1 eV, is 0.74 per eV per atom. Its spin polarisation is 94%, in favour of the minority spin. It isn't a half-metal: the majority spin has a gap of 0.40 eV, but the Fermi level lies 0.10 eV below it."]}, "run_times": {"this_calculation": ["VASP, rev-vdW-DF2 single point, 16 runs: from 30 s (4 atoms, 8×8×8 k-mesh, spin-polarised, light settings) to 4.1 min (8 atoms, 256 k-points, spin-polarised, light settings) on 16 vCPUs, summing to 25 min.", "The learned potential PET-OMat, finite-difference Hessian to precondition DFT's relaxation, 4 runs: from 14 s to 15 s (both of those: 8 atoms) on 4 vCPUs (AMD EPYC), summing to 59 s.", "VASP, rev-vdW-DF2 relaxation, 4 runs (spin-polarised): from 86 s (4 atoms, 432 k-points, 2 steps) to 6.8 min (8 atoms, 490 k-points, 3 steps) on 16 vCPUs, summing to 15 min.", "VASP, rev-vdW-DF2 single point with band energies (4 atoms, 13×13×13 k-mesh, bands at 108 k-points, spin-polarised): 1.7 min on 16 vCPUs (AMD EPYC).", "Together these used 11 vCPU-hours."]}}